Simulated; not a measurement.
{"title": "Diffusion of Li through CoSi₂, by Si vacancies", "series": ["Guests in CoSi₂, on the Si site", "Li in silicides, on a non-metal's site"], "method": "Plane-wave PAW DFT in our DFT code, in a neutral periodic cell of the ideal crystal, of fixed size, at 0 K, with no zero-point energy or spin–orbit coupling. The learned potential PET-OMat-S 1.0 proposed starting structures, and gives none of the values. r²SCAN relaxed them with quicker settings: a 2×2×2 k-mesh, a smearing of 0.2 eV, coarser grids, larger cores for a host's late metals, and plane waves that fade out around 390 eV. r²SCAN's energies are single points at those structures, on a 5×5×5 mesh (interpolated from a coarser one) with that cutoff at 510 eV and a search for lower electronic and magnetic states, and are extrapolated from a smearing of 0.1 eV to none. PBEsol, RPBE and optB86b-vdW gave single points on the coarse mesh, with spin only where r²SCAN has moments and with those structures stretched to each one's own lattice, and take r²SCAN's correction for the mesh.", "search": "The potential found 29 forms and tried 153 paths between them. r²SCAN then made 31 relaxations, screened the saddles that could matter by single points, and made 16 climbing-image elastic bands, from bent starts. No saddle's vibrations were calculated. The search allows one vacancy, within 4.8 Å of the guest, and at most one host atom on a wrong site, so it leaves out clusters of vacancies. This is diffusion through the perfect lattice, while in a real film grain boundaries are often much faster.", "definitions": "The migration barrier is the highest saddle of the lowest path found on which the guest can travel without end, over the defect's lowest form. The pair has to travel as a whole, so the vacancy must also get round the guest, or leave it and come back. A binding energy is positive where the two attract. The activation energies are the highest saddle over the lone guest on its site, with and without the cost of making the vacancy, and hold at low temperature while few guests are paired. But where a vacancy costs less than the binding energy, most guests on these sites are paired in equilibrium, so the one with equilibrium vacancies counts from the pair, and equals the migration barrier. Clusters aren't allowed for. A guest that prefers another sort of site has to pay that difference too. A removed host atom goes to a reservoir at either of two limits. Each is where the host meets that pure element (hexagonal close-packed Co; diamond-cubic Si) or, if that comes first, where the other element's vacancies cost nothing. Each method has its own limits, which are named as in r²SCAN. These are outer bounds, which ignore antisites, the host's other compounds and any that the guest would form. A relaxation volume is by how much the defect would swell a free crystal, and directions are on the conventional cell's three axes.", "known_errors": "Against measurements, the main method's activation energies with equilibrium vacancies, taken at a pure element's chemical potential or midway between the two and not at these records' narrower limits, were 51% off on average (2.25 eV, and at worst 101% too high, for Mo in MoSi₂) for 10 cases in TiC, ZrC, NbC, NiAl, MoSi₂, TiSi₂, CoSi₂ and TiN, and 9 were too high. That misses our mark for the values. The other functionals erred alike. The cell's size and the search's limits explain a part. The rest, which wasn't tested, is probably that real samples are off stoichiometry, and diffuse by clusters of defects or along boundaries. So diffusion in a real film may be many decades faster. The barrier wasn't checked apart from the other terms. In tests, a final mesh 1.6 times as dense moved 9 barriers by 0.01 eV on average (0.4% of their size, and 0.03 eV at most), and 21 vacancies' formation energies by 0.03 eV on average (1.4% of their size, and 0.13 eV at most). Cells of twice the size moved 14 barriers by 0.09 eV on average (3.0% of their size, and 0.39 eV at most), and 12 vacancies' formation energies by 0.07 eV on average (2.3% of their size, and 0.29 eV at most). VASP in our DFT code's place moved 7 barriers by 0.01 eV on average (0.3% of their size, and 0.02 eV at most), and 4 vacancies' formation energies by 0.01 eV on average (0.3% of their size, and 0.02 eV at most). The search can miss a lower path or form. Of 53 routes that a test searched again, twice as hard and with other potentials, 4 ended with a saddle or a resting form over 0.1 eV lower, and 2 with one that much higher, by up to 23% of the barrier. Binding energies are less sure in proportion. The denser mesh moved 7 of them by 0.03 eV on average (9% of their size, and 0.06 eV at most), and the larger cells moved 10 by 0.04 eV (10%, and 0.14 eV at most).", "doubts": ["Some of these results are doubtful; see the notes after them."], "host": {"name": "CoSi₂", "structure": "fluorite", "space_group": "Fm-3m (225)", "r²SCAN lattice constants, Å": [5.316, 5.316, 5.316], "r²SCAN bulk modulus, GPa": 197, "supercell": "192 sites, at least 15.04 Å from their images", "formation energy, eV per atom": {"r²SCAN": -0.41, "PBEsol": -0.58, "RPBE": -0.41, "optB86b-vdW": -0.45}, "r²SCAN mean Bader charges, e": {"Co": -1.16, "Si": 0.58}, "r²SCAN chemical potentials, in eV from the pure elements'": {"Co-rich": {"Co": 0.0, "Si": -0.62}, "Si-rich": {"Co": -1.23, "Si": 0.0}}}, "values": {"migration barrier, eV": {"r²SCAN": 1.67, "PBEsol": 1.57, "RPBE": 1.42, "optB86b-vdW": 1.6}, "vacancy's formation energy, eV": {"against pure Si": {"r²SCAN": 2.34, "PBEsol": 2.58, "RPBE": 2.0, "optB86b-vdW": 2.21}, "Co-rich": {"r²SCAN": 1.73, "PBEsol": 1.71, "RPBE": 1.38, "optB86b-vdW": 1.54}, "Si-rich": {"r²SCAN": 2.34, "PBEsol": 2.58, "RPBE": 2.0, "optB86b-vdW": 2.21}}, "activation energy with equilibrium vacancies, eV": {"Co-rich": {"r²SCAN": 3.26, "PBEsol": 3.16, "RPBE": 2.72, "optB86b-vdW": 3.05}, "Si-rich": {"r²SCAN": 3.88, "PBEsol": 4.03, "RPBE": 3.34, "optB86b-vdW": 3.72}}, "binding energy of the lowest pair, eV": {"r²SCAN": 0.13, "PBEsol": 0.12, "RPBE": 0.08, "optB86b-vdW": 0.1}, "activation energy at a fixed concentration of vacancies, eV": {"r²SCAN": 1.53, "PBEsol": 1.45, "RPBE": 1.34, "optB86b-vdW": 1.51}, "r²SCAN binding energy of a pair 4.6 Å apart, eV": 0.07, "the path's highest hop that moves the guest": {"in which": "the guest moves 2.16 Å", "its top over the lowest pair, eV": {"r²SCAN": 1.04, "PBEsol": 1.0, "RPBE": 0.92, "optB86b-vdW": 1.01}}, "directions": "That barrier is for travel in all three dimensions.", "agreement": "r²SCAN, PBEsol, RPBE and optB86b-vdW put the migration barrier from 1.42 to 1.67 eV, a spread of 15% of r²SCAN's value."}, "rates": {"about": "Each is log₁₀ of a rate in s⁻¹, as ν exp(−E/kT) with that functional's energy. ν is 5.9 THz, the frequency in a sine-shaped well of the limiting hop's r²SCAN height, length and mass. That leaves out the entropy and the number of equivalent hops, which can add two or more decades, and an error of 0.1 eV is 0.75 decades at 400 °C.", "one pair's passages over the highest saddle": {"100 °C": {"r²SCAN": -9.8, "PBEsol": -8.4, "RPBE": -6.4, "optB86b-vdW": -8.9}, "400 °C": {"r²SCAN": 0.3, "PBEsol": 1.0, "RPBE": 2.1, "optB86b-vdW": 0.8}, "800 °C": {"r²SCAN": 4.9, "PBEsol": 5.4, "RPBE": 6.1, "optB86b-vdW": 5.2}}}, "the lowest form, in r²SCAN": {"form": "The guest lies off the sites, 2.24 Å from the nearest. Empty sites: Si (2.2 Å from the guest), Si (2.2 Å from the guest).", "guest's nearest atoms' distances, Å": {"Si": [2.41, 2.41, 2.41, 2.41, 2.45, 2.46], "Co": [2.46, 2.57, 2.57, 2.57, 2.57, 2.75]}, "guest's Bader charge, e": 0.82, "guest's Bader volume, Å³": 2.7, "guest's moment, μB": 0.0, "relaxation volume, Å³": -5.3, "atoms around the guest (x y z from it, Å)": "Si 1.42 -1.42 -1.33; Si -1.42 1.42 -1.33; Si -1.36 1.36 1.46; Si 1.36 -1.36 1.46; Si 1.38 1.38 1.50; Si -1.38 -1.38 1.49; Co -0.01 -0.01 -2.46; Co 0.07 2.57 0.02; Co 2.57 0.07 0.02; Co -0.07 -2.57 0.02; Co -2.57 -0.07 0.02; Co 0.00 0.00 2.75"}, "the highest saddle, in r²SCAN": {"on a hop in which": "an atom of Si moves 2.83 Å", "that atom's nearest atoms' distances, Å": {"Co": [2.17, 2.19, 2.4, 2.63], "Li": [2.48], "Si": [2.55, 2.62, 2.62, 2.79]}, "guest's nearest atoms' distances, Å": {"Si": [2.43, 2.46, 2.47, 2.47, 2.48, 2.49], "Co": [2.53, 2.55, 2.59, 2.59, 2.61, 2.86]}, "guest's Bader charge, e": 0.83, "guest's Bader volume, Å³": 2.8, "guest's moment, μB": 0.0, "relaxation volume, Å³": -4.3, "atoms around the guest (x y z from it, Å)": "Si 1.50 -1.25 1.45; Si -1.31 1.59 -1.33; Si 1.40 1.52 1.35; Si 1.40 1.55 -1.33; Si -1.74 -1.75 -0.14; Si -1.30 1.61 1.39; Co 0.03 0.06 -2.52; Co 0.30 -2.54 -0.05; Co -0.01 0.10 2.59; Co -2.58 0.24 0.06; Co 2.61 0.06 -0.07; Co 0.07 2.86 0.02"}, "path": {"about": "Energies here are r²SCAN's with the quicker settings, over form A, which is the lowest with the final ones. These hops can be repeated without end, and each round advances the guest by 3.76 Å along [0 1 1] on average.", "forms": {"A": {"energy, eV": 0.0, "form": "The guest lies off the sites, 2.24 Å from the nearest. Empty sites: Si (2.2 Å from the guest), Si (2.2 Å from the guest)."}, "B": {"energy, eV": 0.06, "form": "The guest lies off the sites, 2.15 Å from the nearest. Empty sites: Si (2.1 Å from the guest), Si (2.2 Å from the guest)."}, "C": {"energy, eV": 0.8, "form": "The guest lies off the sites, 2.22 Å from the nearest. Empty sites: Si (2.2 Å from the guest), Si (4.4 Å from the guest)."}, "D": {"energy, eV": 0.03, "form": "The guest is on a site of Si, 0.22 Å from its centre. Empty site: Si (4.4 Å from the guest)."}}, "hops": [{"from": "A", "to": "B", "in which": "an atom of Si moves 2.83 Å", "top, eV": 1.61}, {"from": "B", "to": "A", "in which": "an atom of Si moves 2.83 Å", "top, eV": 1.61}, {"from": "A", "to": "C", "in which": "an atom of Si moves 2.49 Å", "top, eV": 1.5}, {"from": "C", "to": "D", "in which": "the guest moves 2.16 Å", "top, eV": 1.01}, {"from": "D", "to": "C", "in which": "the guest moves 2.16 Å", "top, eV": 1.01}, {"from": "C", "to": "A", "in which": "an atom of Si moves 2.49 Å", "top, eV": 1.5}]}, "notes_on_the_results": {"doubts": ["A host atom's hop limits the path, and atoms can take wrong sites well under its top. Cycles with two host atoms on wrong sites weren't tried, so the barrier is an upper bound.", "The search stopped with hops still untried that might give a lower path."]}, "run_times": ["r²SCAN relaxation of the perfect supercell, in our DFT code (192 atoms): 121 s on 16 vCPUs (AMD EPYC).", "r²SCAN single points at the full cutoff, on the fine mesh with a search for lower electronic states, and on the coarse mesh, in our DFT code, 7 runs (191 to 192 atoms): 719 to 2,070 s each on 32 vCPUs (AMD EPYC, Intel Xeon).", "single points in PBEsol, RPBE, optB86b-vdW, in our DFT code, 4 runs (191 to 192 atoms): 211 to 1,445 s each on 8 vCPUs (AMD EPYC).", "relaxations of a reference crystal or molecule in each functional, in our DFT code, 8 runs (2 to 8 atoms): 4 to 29 s each on 8 vCPUs (AMD EPYC).", "a search for forms and paths with the learned potential PET-OMat-S 1.0, which only proposes structures (191 atoms): 7,878 s on 8 vCPUs (AMD EPYC).", "a stretch of the search for the lowest path, which is many r²SCAN relaxations and elastic bands, in our DFT code, 6 runs (191 atoms): 12 to 5,960 s each on 16 vCPUs (AMD EPYC, Intel Xeon).", "r²SCAN single points at the full cutoff, on the fine mesh with a search for lower electronic states, and on the coarse mesh, in our DFT code (191 atoms): 79 s on one H100.", "a search for single sites' forms with the learned potential PET-OMat-S 1.0, which only proposes structures, 2 runs (191 to 192 atoms): 145 to 312 s each on 4 vCPUs (AMD EPYC).", "r²SCAN relaxations of one site, in our DFT code, 2 runs (191 to 192 atoms): 152 to 213 s each on 8 vCPUs (AMD EPYC)."]}